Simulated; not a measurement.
{"formula": "ScMgIn", "space_group": "P-62m", "property": "plasma frequency and Fermi velocity", "method": {"name": "r²SCAN", "program": "The DFT code and BoltzTraP2 26.3.1", "known_error": "In our tests on 28 metals, its plasma frequencies missed the measured ones by 13% in the median and were mostly too high, most of all in the magnets Fe and FeSn, at 1.7 and 2.6 times the measured."}, "notes": ["BoltzTraP2 interpolated the bands from 231 irreducible k-points. The sums over the Fermi surface are at 300 K, without spin–orbit coupling. The plasma frequency is Drude's, unscreened. All electrons are taken to have one mean free path λ, which isn't calculated. Correlations that make electrons heavier are left out."], "structure": {"cell": {"a": 7.27, "c": 4.488}, "sites": [["Sc", "3f", 0.4375, 0, 0], ["Mg", "3g", 0.7568, 0, 0.5], ["In", "1a", 0, 0, 0], ["In", "2d", "1/3", "2/3", 0.5]], "relaxed_in": "r²SCAN", "starting_structure": "a calculated one from the Alexandria database"}, "values": {"plasma_frequency_eV": 1.79, "rms_fermi_velocity_1e5_m_per_s": 4.14, "resistivity_times_mean_free_path_1e-16_ohm_m2": 65.9, "lowest_plasma_frequency_eV": 1.51, "highest_plasma_frequency_eV": 2.25, "resistivity_times_mean_free_path_along_best_axis_1e-16_ohm_m2": 43.5, "resistivity_times_mean_free_path_along_worst_axis_1e-16_ohm_m2": 88.6}, "ground_state": {"method": "r²SCAN", "program": "dft", "energy_above_hull_meV_per_atom": 18, "magnetic_order": "none"}, "notes_on_the_results": {"notes": ["The plasma frequency is 1.51 eV in the ab plane and 2.25 along c, with a root mean square of 1.79. On their own k-mesh, these sums have 0.16 states per eV and atom at the Fermi level.", "The resistivity times λ is 88.6 × 10⁻¹⁶ Ω m² in the ab plane and 43.5 along c, with a harmonic mean of 65.9.", "The remaining notes are on the crystal's structure and ground state.", "Another structure of this formula, one from Alexandria in space group P6_3/mmc, lies 14 meV per atom below the crystal."]}, "run_times": {"this_property": ["r²SCAN single point with band energies, 2 runs (9 atoms, 324 k-points): 36 s (bands at 48 k-points) and 47 s (bands at 96 k-points) on 4 vCPUs (Intel Xeon).", "r²SCAN single point with band energies, 3 runs (9 atoms, 324 k-points): from 15 s (bands at 231 k-points) to 25 s (bands at 320 k-points) on 16 vCPUs (Intel Xeon), summing to 60 s.", "BoltzTraP2, band interpolation and Boltzmann transport, 3 runs (9 atoms, 6 bands): from 3 s (48 irreducible k-points) to 5 s (231 irreducible k-points) on 4 vCPUs (AMD EPYC), summing to 13 s.", "Together these used 22 vCPU-minutes."]}}